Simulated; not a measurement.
{"material": "amorphous SiO₂/largely crystalline HfO₂ with an oxide layer of 50% Dy and 50% Ta", "family": "dipole layers between amorphous silica and largely crystalline hafnia", "design": {"dopant": "Ta", "codopant": "Dy", "share": 50}, "added_cations_1e14_per_cm2": {"Dy": 3.63, "Ta": 3.63}, "method": "Learned potentials made this structure. NEP89 quenched the two films, and PET-MAD relaxed them, and then, with every mass set to 25 u, melted the middle of the stack at 5000 K, held it at 3200 K for 4.5 ps, cooled it to 1400 K in 9 ps and then to 100 K, and relaxed it. r²SCAN in our DFT code at 500 eV (PAW, Γ point, dipole correction) then relaxed it for up to 12 steps, towards 0.12 eV/Å. Atoms tagged 0 stayed where the potentials put them, and those tagged 2 moved as one body. The undoped stacks' and crystalline oxides' values were calculated beforehand in our DFT code, with the same PAW files. A threshold shift is the vacuum step of a blank, which is the same stack with a layer of HfO₂, less this stack's. The learned potential is poor for open 4f shells, so it melted Y in place of Dy, and only the DFT relaxation tells the two apart. There Dy is trivalent, with its 4f electrons held in the core, so their levels are left out of the gap.", "check_against_measurements": "This method missed its check: for six elements, differences between mean shifts were 0.32 V off, where 0.25 was allowed and predicting no change gives 0.44. That supports a large change's direction, and not its size. The other quantities are unchecked. Measured with Dy alone, in other stacks: about −0.25 V from a 1 nm cap, of which an unknown share reached the interface (Van Elshocht et al., Journal of Vacuum Science and Technology B 27, 209, 2009).", "limits": "There is no silicon channel, gate metal or fixed charge, and the layer was put at the interface by hand. The potentials have no explicit long-range electrostatics. PET-MAD's energies favour large dipoles more than r²SCAN's do, so it probably exaggerates differences between layers. The slab's free faces can set its gap. The melt's height is fixed by an assumed volume for each oxide, which the added thickness mostly repeats.", "note": "This is one small glass. Its step scatters from glass to glass by 0.6 to 1.2 V, depending on the layer, so only the mean of many is a prediction. A state's shares are as our DFT code divides it among the atoms, and another division would give other shares.", "caution": "Some of these results are doubtful; see the notes after them.", "zero_of_the_shifts": "The blank only adds HfO₂ to HfO₂, which should shift nothing, yet its vacuum step lies 0.26 ± 0.05 V from that of the stack with no layer, for an unknown cause. So the zero of these shifts is unsure by about that much, and those from the blank were mostly more negative than the measured ones. This layer's mean shift is negative from the blank and positive from the stack with no layer, so the calculation doesn't show which way it moves a threshold.", "threshold_shift_of_all_cells_V": {"mean": -0.116, "standard_error": 0.074, "cells": 128, "mean_from_the_stack_with_no_layer": 0.149}, "r2SCAN": {"vacuum_step_hafnia_less_silica_eV": -1.82, "slab_gap_eV": 4.12, "highest_filled_state_shares": {"O": 0.93, "Si": 0.0, "Hf": 0.04, "Ta": 0.01, "Dy": 0.02}, "lowest_empty_state_shares": {"O": 0.4, "Si": 0.0, "Hf": 0.6, "Ta": 0.0, "Dy": 0.0}, "threshold_shift_V": 1.072, "largest_force_left_eV_per_angstrom": 1.025, "dopants": {"Dy": {"effective_coordination_number": 5.31, "oxygen_bond_angstrom": 2.276, "share_of_its_oxygens_on_Si": 0.12, "share_of_its_oxygens_on_Hf": 0.71}, "Ta": {"effective_coordination_number": 4.6, "oxygen_bond_angstrom": 1.92, "share_of_its_oxygens_on_Si": 0.2, "share_of_its_oxygens_on_Hf": 0.65}}, "Si_O_Si_bridges": 45, "oxygens_on_one_Si": 6, "O_O_bonds": 0}, "structure_from_the_learned_potentials": {"cell_angstrom": [10.5, 10.5, 29.0], "elements": "O Si Si O Si Si O O O O O O O O Si Si O Si O O Si O Si O O O O O O O O O Si Si Si Si O Si O O O O O O O O O Si Si Si O O Si O Si Si Si O O Si O Si O O O O O O O O Si O O O O Hf O Hf Hf O O Hf O O Hf O O O O O O O O O Hf O O O O Hf Hf O Hf Hf Hf O O Hf O Hf O O Hf Hf Hf O Hf O Hf Hf O Hf O O O O O O O O O O O O Hf O O Hf O O Hf Hf O O O Ta O Dy O Dy Ta O O Ta O Dy O O O Dy O Ta O O O O O O", "tags": "001111010100100111101010100001111000001110011111100001000101111000001001212112212111211222221112121212211222212222211212111111122121111222211212111111111111111111111111", "positions_angstrom": [[3.792, 8.636, 7.583], [7.759, 6.128, 5.85], [9.826, 0.981, 9.344], [2.306, 9.721, 14.28], [0.317, 8.594, 8.934], [3.146, 10.286, 13.019], [2.529, 9.743, 5.654], [4.096, 5.167, 9.788], [0.84, 8.974, 7.457], [9.881, 7.285, 8.941], [9.82, 1.981, 7.985], [0.315, 0.647, 5.965], [1.67, 8.398, 9.896], [5.934, 2.507, 5.559], [5.158, 8.145, 8.324], [7.389, 0.619, 11.199], [1.054, 2.346, 16.484], [3.177, 1.192, 8.975], [0.824, 9.149, 16.372], [5.305, 6.587, 7.942], [1.68, 1.924, 11.157], [7.894, 6.068, 7.461], [6.299, 3.21, 11.423], [7.062, 10.428, 5.514], [6.257, 2.876, 9.812], [6.581, 5.103, 5.402], [7.075, 1.338, 7.711], [5.059, 8.904, 5.276], [7.426, 7.683, 5.441], [4.58, 8.214, 9.862], [3.267, 8.976, 12.015], [6.33, 0.256, 10.012], [8.478, 5.456, 11.415], [0.003, 4.905, 5.988], [1.467, 10.311, 6.738], [2.9, 5.617, 5.783], [6.392, 8.9, 7.581], [5.436, 4.038, 5.867], [4.499, 6.22, 12.283], [2.293, 5.029, 11.727], [0.66, 1.13, 10.215], [0.161, 3.307, 5.835], [8.515, 2.015, 5.662], [7.43, 4.291, 11.835], [0.802, 3.021, 11.92], [9.794, 9.856, 9.179], [2.78, 2.405, 10.008], [0.864, 4.563, 12.412], [6.081, 1.497, 8.962], [7.073, 1.446, 6.093], [10.377, 5.223, 7.587], [4.625, 1.343, 8.291], [3.629, 8.592, 5.947], [8.508, 5.3, 9.789], [6.535, 8.962, 5.942], [9.963, 1.967, 6.365], [4.356, 5.309, 8.206], [4.794, 3.702, 11.832], [9.2, 5.596, 5.267], [3.882, 5.006, 11.392], [3.29, 10.431, 9.942], [3.171, 8.913, 10.381], [8.625, 1.303, 10.388], [1.372, 5.433, 5.315], [4.016, 4.548, 5.196], [2.956, 5.472, 7.408], [5.168, 4.098, 7.482], [2.117, 0.875, 7.812], [10.038, 5.324, 11.822], [3.246, 7.139, 5.375], [9.157, 5.873, 8.44], [2.843, 6.631, 18.009], [4.473, 7.384, 23.804], [2.714, 6.507, 14.521], [0.976, 10.198, 23.76], [4.436, 7.788, 18.289], [2.838, 1.43, 18.186], [0.975, 3.578, 22.27], [4.476, 8.83, 22.282], [7.542, 8.848, 15.29], [6.227, 4.993, 21.788], [2.688, 5.315, 19.627], [2.782, 9.257, 18.04], [6.216, 3.034, 14.412], [4.474, 3.577, 22.272], [9.072, 1.112, 18.627], [9.674, 8.516, 18.332], [6.227, 10.243, 21.798], [0.974, 4.943, 23.745], [7.973, 10.197, 23.759], [7.977, 4.944, 23.745], [2.725, 4.992, 21.789], [7.976, 3.738, 20.137], [4.508, 0.598, 16.097], [2.711, 10.452, 19.687], [7.972, 2.14, 23.8], [1.029, 3.847, 20.192], [7.972, 7.384, 23.803], [6.398, 4.033, 18.153], [6.224, 6.239, 23.375], [6.626, 4.302, 16.038], [4.473, 2.138, 23.803], [0.975, 8.831, 22.285], [1.049, 2.605, 18.451], [6.114, 10.287, 19.615], [2.726, 2.463, 21.987], [9.725, 7.717, 21.993], [7.975, 8.83, 22.284], [9.724, 10.243, 21.803], [6.259, 5.393, 19.634], [6.224, 7.716, 21.992], [2.724, 10.244, 21.8], [9.724, 6.238, 23.375], [9.723, 0.996, 23.384], [2.724, 6.239, 23.375], [1.082, 9.004, 20.134], [9.726, 5.152, 19.744], [0.975, 2.14, 23.799], [9.801, 10.013, 19.658], [6.224, 0.992, 23.381], [5.728, 8.306, 13.729], [1.088, 7.811, 17.918], [8.124, 6.287, 19.407], [0.896, 0.957, 19.646], [4.773, 3.098, 16.532], [4.48, 3.854, 20.061], [6.445, 1.542, 18.631], [9.724, 2.464, 21.989], [4.479, 10.196, 23.756], [0.768, 4.796, 13.978], [4.476, 4.943, 23.745], [4.46, 6.388, 19.911], [6.02, 6.625, 17.98], [9.777, 3.781, 18.26], [5.598, 9.458, 15.599], [9.725, 4.992, 21.787], [6.223, 2.464, 21.988], [7.973, 3.579, 22.27], [2.725, 7.718, 21.992], [4.521, 9.005, 20.038], [4.555, 2.562, 18.515], [2.724, 0.994, 23.382], [7.886, 9.402, 20.158], [0.975, 7.384, 23.804], [3.097, 3.0, 14.46], [7.808, 8.346, 13.308], [4.547, 0.427, 13.613], [1.873, 4.469, 15.733], [7.936, 2.785, 16.522], [2.139, 0.328, 16.261], [4.66, 2.141, 14.802], [6.722, 1.787, 12.1], [7.846, 6.824, 12.117], [8.066, 2.665, 18.336], [2.604, 3.969, 18.119], [0.931, 7.796, 14.711], [4.454, 7.972, 15.992], [7.888, 5.775, 16.102], [4.467, 1.021, 19.957], [7.919, 7.51, 17.3], [6.031, 9.295, 17.728], [4.488, 6.81, 14.104], [5.301, 5.477, 14.963], [7.728, 9.849, 12.164], [2.352, 0.982, 12.276], [0.658, 6.487, 16.478], [0.817, 6.319, 19.48], [9.572, 8.226, 13.664]]}, "structure_after_r2SCAN": {"cell_angstrom": [10.5, 10.5, 29.0], "elements": "O Si Si O Si Si O O O O O O O O Si Si O Si O O Si O Si O O O O O O O O O Si Si Si Si O Si O O O O O O O O O Si Si Si O O Si O Si Si Si O O Si O Si O O O O O O O O Si O O O O Hf O Hf Hf O O Hf O O Hf O O O O O O O O O Hf O O O O Hf Hf O Hf Hf Hf O O Hf O Hf O O Hf Hf Hf O Hf O Hf Hf O Hf O O O O O O O O O O O O Hf O O Hf O O Hf Hf O O O Ta O Dy O Dy Ta O O Ta O Dy O O O Dy O Ta O O O O O O", "tags": "001111010100100111101010100001111000001110011111100001000101111000001001212112212111211222221112121212211222212222211212111111122121111222211212111111111111111111111111", "positions_angstrom": [[3.792, 8.636, 7.583], [7.759, 6.128, 5.85], [9.838, 1.069, 9.368], [2.5, 9.461, 14.201], [0.394, 8.552, 8.951], [3.023, 10.158, 12.854], [2.529, 9.743, 5.654], [4.179, 5.133, 9.792], [0.84, 8.974, 7.457], [9.826, 7.33, 8.931], [9.82, 1.981, 7.985], [0.315, 0.647, 5.965], [1.738, 8.158, 9.844], [5.934, 2.507, 5.559], [5.158, 8.145, 8.324], [7.36, 0.431, 11.136], [1.56, 1.93, 16.327], [3.194, 1.119, 8.995], [1.314, 8.824, 16.35], [5.305, 6.587, 7.942], [1.695, 1.892, 11.279], [7.894, 6.068, 7.461], [6.368, 3.063, 11.418], [7.062, 10.428, 5.514], [6.286, 2.789, 9.811], [6.581, 5.103, 5.402], [7.075, 1.338, 7.711], [5.059, 8.904, 5.276], [7.426, 7.683, 5.441], [4.642, 8.153, 9.86], [3.331, 8.828, 11.936], [6.262, 0.126, 9.962], [8.636, 5.212, 11.392], [0.003, 4.905, 5.988], [1.467, 10.311, 6.738], [2.9, 5.617, 5.783], [6.392, 8.9, 7.581], [5.436, 4.038, 5.867], [4.733, 6.151, 12.309], [2.443, 5.148, 11.686], [0.447, 1.844, 10.241], [0.161, 3.307, 5.835], [8.515, 2.015, 5.662], [7.583, 4.06, 11.804], [1.35, 2.988, 12.433], [10.152, 9.95, 9.406], [2.907, 2.217, 10.186], [1.106, 4.601, 12.469], [6.082, 1.427, 8.96], [7.073, 1.446, 6.093], [10.377, 5.223, 7.587], [4.625, 1.343, 8.291], [3.629, 8.592, 5.947], [8.59, 5.211, 9.776], [6.535, 8.962, 5.942], [9.963, 1.967, 6.365], [4.356, 5.309, 8.206], [4.9, 3.65, 11.833], [9.2, 5.596, 5.267], [4.04, 4.993, 11.4], [3.205, 10.274, 9.83], [3.193, 8.77, 10.327], [8.507, 1.18, 10.281], [1.372, 5.433, 5.315], [4.016, 4.548, 5.196], [2.956, 5.472, 7.408], [5.168, 4.098, 7.482], [2.117, 0.875, 7.812], [10.191, 4.976, 11.743], [3.246, 7.139, 5.375], [9.157, 5.873, 8.44], [3.346, 6.328, 17.873], [5.028, 7.031, 23.652], [3.148, 6.332, 14.707], [1.53, 9.846, 23.608], [4.977, 7.452, 18.182], [3.434, 1.136, 18.056], [1.53, 3.226, 22.118], [5.03, 8.477, 22.13], [8.093, 8.375, 15.2], [6.782, 4.641, 21.636], [3.22, 4.967, 19.47], [3.359, 8.96, 17.922], [6.503, 2.873, 14.174], [5.029, 3.225, 22.12], [9.626, 0.807, 18.463], [10.181, 8.187, 18.264], [6.782, 9.89, 21.646], [1.529, 4.591, 23.592], [8.527, 9.845, 23.607], [8.532, 4.592, 23.593], [3.28, 4.639, 21.637], [8.541, 3.379, 19.963], [4.967, 0.224, 15.574], [3.272, 10.141, 19.553], [8.527, 1.787, 23.648], [1.572, 3.473, 20.036], [8.527, 7.032, 23.651], [6.913, 3.708, 17.988], [6.778, 5.887, 23.222], [7.072, 3.942, 15.842], [5.027, 1.785, 23.651], [1.53, 8.479, 22.133], [1.609, 2.248, 18.254], [6.669, 9.96, 19.529], [3.28, 2.111, 21.835], [10.28, 7.364, 21.841], [8.529, 8.478, 22.131], [10.278, 9.891, 21.651], [6.823, 5.065, 19.473], [6.778, 7.364, 21.84], [3.279, 9.892, 21.648], [10.279, 5.886, 23.223], [10.278, 0.644, 23.232], [3.279, 5.887, 23.222], [1.636, 8.671, 19.972], [10.304, 4.776, 19.593], [1.529, 1.787, 23.647], [10.336, 9.704, 19.512], [6.779, 0.64, 23.229], [6.068, 8.23, 13.739], [1.61, 7.54, 17.878], [8.708, 5.911, 19.24], [1.459, 0.61, 19.462], [5.308, 2.618, 16.408], [4.992, 3.517, 19.897], [7.027, 1.215, 18.543], [10.278, 2.112, 21.837], [5.033, 9.843, 23.604], [1.005, 5.129, 13.969], [5.03, 4.591, 23.593], [5.012, 6.028, 19.74], [6.622, 6.349, 17.845], [10.337, 3.462, 18.039], [6.197, 9.172, 15.66], [10.28, 4.639, 21.635], [6.777, 2.112, 21.836], [8.528, 3.226, 22.118], [3.28, 7.365, 21.84], [5.073, 8.665, 19.93], [5.173, 2.201, 18.396], [3.279, 0.642, 23.23], [8.443, 9.092, 20.035], [1.529, 7.032, 23.652], [3.542, 3.261, 14.521], [8.191, 8.167, 13.191], [4.194, 0.759, 13.17], [2.1, 4.403, 15.737], [8.378, 2.387, 16.318], [2.662, -0.048, 16.158], [4.908, 2.034, 14.548], [6.695, 1.588, 12.055], [8.083, 6.58, 12.142], [8.622, 2.346, 18.127], [3.018, 3.72, 17.887], [1.238, 7.516, 14.606], [4.952, 7.75, 16.004], [8.49, 5.248, 15.975], [5.031, 0.692, 19.849], [8.617, 7.002, 17.127], [6.54, 9.037, 17.684], [4.888, 6.664, 14.153], [5.861, 5.368, 14.906], [7.842, 9.679, 12.057], [1.846, 0.477, 12.08], [0.879, 6.245, 16.494], [1.369, 5.976, 19.413], [9.987, 8.146, 13.353]]}, "notes_on_the_results": {"known_limit": "Where our DFT code holds a lanthanide's 4f shell in the core, it uses pslibrary's PAW files with an added f projector. That projector was set by agreement with VASP, so a repeat in VASP isn't wholly independent. "}, "run_times": ["melt and quench of 2 cells with the learned potential PET-MAD, 64 runs (168 atoms): 2,017 to 6,355 s each on 4 vCPUs (AMD EPYC, Intel Xeon).", "r²SCAN relaxation in our DFT code, 128 runs (168 atoms): 111 to 1,017 s each on 16 vCPUs (AMD EPYC, Intel Xeon).", "HSE06 single point in our DFT code, 4 runs (168 atoms): 610 to 1,222 s each on 16 vCPUs (AMD EPYC, Intel Xeon)."]}